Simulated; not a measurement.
{"formula": "SrSiO3", "space_group": "P2_1/c", "property": "point defect", "of": {"defect": "Si vacancy", "site": ["Si", "4e", 0.1586, 0.0881, 0.4081]}, "method": {"name": "HSE06 supercell at one k-point, with the atoms held where r²SCAN left them after a search in PBEsol, and corrected for its size", "program": "VASP 6.6.1, with our DFT code for the band gap and the permittivities, and pydefect 0.10.1 for the correction"}, "notes": ["Each charge's spin was chosen at a k-point that splits degenerate levels, and in PBEsol unless another came close there, so a higher one may be the true one. Only the nearest neighbours are listed, so longer bonds may be left out.", "The remaining notes are on the crystal's structure and ground state.", "The measured crystal that matches it was made under high pressure, and may be only metastable at normal pressure.", "A real form can lie above another if it is made at high pressure or temperature. DFT can also misrank two forms, as r²SCAN puts rutile above anatase, and hcp Co above bcc.", "The gap in r²SCAN is typically 20 to 30% too narrow, by our tests."], "caution": "Some of these results are doubtful; see the notes after them.", "values": {"host_band_gap_eV": 6.51, "stable_charges": null, "transition_levels": [{"charges": "+2/+1", "above_valence_band_eV": 0.73, "below_conduction_band_eV": 5.77}, {"charges": "+1/0", "above_valence_band_eV": 1.2, "below_conduction_band_eV": 5.31}, {"charges": "0/-1", "above_valence_band_eV": 1.87, "below_conduction_band_eV": 4.63}, {"charges": "-1/-3", "above_valence_band_eV": null, "below_conduction_band_eV": null}, {"charges": "-3/-4", "above_valence_band_eV": 4.0, "below_conduction_band_eV": 2.51}]}, "structure": {"cell": {"a": 7.476, "b": 6.079, "c": 13.487, "beta": 117}, "sites": [["Sr", "4e", 0.2151, 0.0994, 0.1256], ["Sr", "4e", 0.2565, 0.5907, 0.3404], ["Si", "4e", 0.1586, 0.0881, 0.4081], ["Si", "4e", 0.4505, 0.6498, 0.1183], ["O", "4e", 0.0122, 0.6163, 0.8529], ["O", "4e", 0.0564, 0.176, 0.8997], ["O", "4e", 0.3072, 0.0898, 0.3441], ["O", "4e", 0.318, 0.0596, 0.5422], ["O", "4e", 0.3979, 0.629, 0.5471], ["O", "4e", 0.4333, 0.6737, 0.2312]], "relaxed_in": "r²SCAN", "starting_structure": "a measured one from the Crystallography Open Database"}, "ground_state": {"method": "r²SCAN", "program": "our DFT code", "energy_above_hull_meV_per_atom": 26, "magnetic_order": "none"}, "notes_on_the_results": {"notes": ["Charges from +2 to −4 were calculated, in a supercell of 80 atoms whose images lie 9.6 Å apart. There, at one mean-value k-point, away from Γ, VASP relaxed 60 defect structures with PBEsol, and then, with r²SCAN, the best at each charge that the defect held. A relaxation stops, often at its first step in the second functional, once it is predicted to gain under 4 meV more in the first or 8 meV in the second, and that gain is counted. One that runs out of steps may have up to 50 meV left. The size correction (after Kumagai and Oba) uses a static permittivity of 7.5 to 10.2 by axis. Of two sites it is on the one that is lowest at a charge of −4, by 0.37 eV in PBEsol. Its other charges were started only there, and on another site its levels may differ.", "VASP then ran HSE06 on seven of the defect's structures and on the perfect cell, with the atoms held. Those are the states that were stable in r²SCAN or might become so, and the hybrid hasn't tested any other charge. The valence-band top is the perfect cell's highest level, moved by r²SCAN's step from its k-point to the true top, and the gap of 6.5 eV is HSE06's by our DFT code.", "At a charge of −2 it was run only without spin, between two states that have spin. So a lower state there may have been missed, and the level that skips it isn't settled.", "As the Fermi level rises through the gap, the defect's charge seems to go from +2 to +1, then 0, then −1, then −3, then −4. (+2/+1) lies 0.73 eV above the valence-band top and 5.77 eV below the conduction-band bottom. (+1/0) lies 1.20 eV above the valence-band top and 5.31 eV below the conduction-band bottom. (0/−1) lies 1.87 eV above the valence-band top and 4.63 eV below the conduction-band bottom. (−1/−3) isn't settled, and came out 3.66 eV above the valence-band top and 2.85 eV below the conduction-band bottom. It takes more than one electron at once, but there the charge −2 lies 0.00 eV higher, so near that a negative U isn't shown. (−3/−4) lies 4.00 eV above the valence-band top and 2.51 eV below the conduction-band bottom.", "Counting from the valence-band top, the study from r²SCAN's energies, in the same gap, has (+2/+1) at 0.35 eV; (+1/0) at 1.23 eV; (0/−1) at 2.12 eV; (−1/−2) at 3.51 eV; (−2/−3) at 3.60 eV; (−3/−4) at 4.01 eV.", "At a charge of −4, one Sr atom nearby moves 1.3 Å towards the site, and then has 4 O at 2.23 to 2.60 Å. At a charge of −3, with one unpaired electron and 91% of the atoms' spin on one O, one Sr atom nearby moves 1.0 Å towards the site, and then has 5 O at 2.40 to 2.76 Å, while one other Sr atom moves 0.5 Å towards the site. At a charge of −1, with one unpaired electron and 97% of the atoms' spin on two O, one O atom nearby moves 1.3 Å, and then has 1 O at 1.35 Å, while one other O atom moves 0.7 Å away from the site. At a charge of 0, with two unpaired electrons and 82% of the atoms' spin on two O, one O atom nearby moves 1.5 Å, into the empty site, and then has 1 O at 1.27 Å. At a charge of +1, with one unpaired electron and 89% of the atoms' spin on three O, one O atom nearby moves 1.7 Å, into the empty site, and then has 2 O at 1.34 to 1.50 Å.", "At a charge of 0, HSE06 leaves a force of 1.9 eV/Å, net of any in the perfect cell, on an atom, so that state might gain up to some tenths of an eV by relaxing.", "At a charge of +2 and 0 at least one starting structure didn't settle, or rearranged the whole cell, and is left out. At a charge of −2 or above, the vacancy's holes can bond the anions around it in many ways. So further starting structures brought those anions together, or moved one towards the empty site. The most promising new structures, if any, were also relaxed in r²SCAN, and count where it finds them clearly lower. A still lower one isn't ruled out.", "In the study in r²SCAN, the last hole at a charge of +2 is bound hardly more deeply, if at all, than one that traps itself in the perfect crystal, which gains 1.01 eV with its self-interaction avoided. So it may belong or pass to the host, and that charge may not be stable. HSE06 often makes so wide a gap too narrow, by a few tenths of an eV or, in the widest, by over 2 eV, so levels may lie further from one edge or both than is given, and one just inside the true gap may be missed.", "The remaining notes are on the crystal's structure and ground state.", "The crystal lies 26 meV per atom above another structure of this formula, a measured one (COD 2006166) in space group C2/c."], "on_the_method": {"known_error": "This sort of defect wasn't checked systematically, but donors' levels deeper than 0.1 eV were 0.3 eV from measured ones on average, and anion vacancies' 0.5 eV."}}, "run_times": {"this_property": ["Our DFT code, r²SCAN single point (40 atoms, 18 k-points): 12 s on 4 vCPUs (AMD EPYC 9R45).", "Our DFT code, HSE06 single point with band energies (40 atoms, 12 k-points, bands at 1 k-point): 93 s on 16 vCPUs (Intel Xeon).", "Our DFT code, r²SCAN single point with band energies (40 atoms, 36 k-points, bands at 4 k-points): 27 s on 4 vCPUs (Intel Xeon 6975P-C).", "Our DFT code, r²SCAN DFPT Γ-point phonons, permittivity and Born charges with their ground state (40 atoms, 18 k-points, further k-points of its own for the field's response): 2.2 min on 16 vCPUs (AMD EPYC).", "pydefect, finite-size charge corrections, 59 runs: 2 to 3 s each on 4 vCPUs, summing to 2.2 min.", "Its runs, timed or not, include those on the perfect crystal, and the semilocal search for the defect's structures."]}}